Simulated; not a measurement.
{"formula": "Mg3ZnTe4", "space_group": "P-43m", "property": "surface energy and band edges", "of": {"face": "(1 1 0)", "terminations": ["MgZnTe2, with Mg2Te2 at 2.25 Å beneath it as cut", "Mg2Te2, with MgZnTe2 at 2.25 Å beneath it as cut"]}, "method": {"name": "r²SCAN+rVV10 on a slab, with HSE06 for the band edges that are marked so", "program": "dft", "known_error": "In our tests on ten faces, ionisation energies were on average 0.4 eV off in HSE06 and 0.8 in r²SCAN, and up to 1.1 and 1.7 too low (MgO), and seven faces' affinities 0.3 and 0.4 eV off on average, and up to 0.9 and 1.2; the surface energy is untested."}, "notes": ["The cut breaks 5.3 Mg–Te (2.78 Å) and 1.8 Zn–Te (2.66 Å) bonds per nm², for the two new faces together.", "The slab's two sides differ, so its energy and stress are their means, and any pair of numbers is in the order of the terminations.", "The slab is bare and stoichiometric. A learned potential (PET-OMat) chose its cut and starting positions, from which r²SCAN+rVV10 relaxed it, with its middle held. A reconstruction may have been missed.", "The remaining notes are on the crystal's structure and ground state.", "The gap in r²SCAN+rVV10 is typically 20 to 30% too narrow, by our tests.", "With spin–orbit coupling a gap in r²SCAN+rVV10 is usually too narrow, so it needn't be nearer the real one than the gap without."], "values": {"mean_surface_energy_J_per_m2": 0.45, "ionisation_energy_eV": [6.04, 5.87], "electron_affinity_eV": [3.63, 3.46], "ionisation_energy_hse06_eV": [6.27, 6.11], "electron_affinity_hse06_eV": [3.45, 3.29], "mean_tensile_surface_stress_averaged_over_directions_N_per_m": 0.2, "outer_atoms_move_out_from_slab_middle_A": [{"Zn": -0.58, "Te": 0.2, "Mg": -0.51}, {"Te": 0.18, "Mg": -0.51}]}, "structure": {"cell": {"a": 6.352}, "sites": [["Mg", "3c", 0, 0.5, 0.5], ["Zn", "1a", 0, 0, 0], ["Te", "4e", 0.2421, 0.2421, 0.2421]], "relaxed_in": "r²SCAN+rVV10", "starting_structure": "a calculated one from the Alexandria database", "slab": {"atoms": 40, "thickness_A": 22.5, "surface_cell": {"a": 6.35, "b": 8.98, "gamma": 90.0}}}, "ground_state": {"method": "r²SCAN+rVV10", "program": "dft", "energy_above_hull_meV_per_atom": 15, "magnetic_order": "none"}, "notes_on_the_results": {"notes": ["The values leave out spin–orbit coupling, which takes the crystal's gap from 2.41 to 2.15 eV, and can move both band edges."]}, "run_times": {"this_property": ["The learned potential PET-OMat, first guess at the structure, which DFT may not use (8 atoms): 7 s on 4 vCPUs (Intel Xeon).", "The learned potential PET-OMat, screening and relaxations of candidate slabs, 3 runs (at most 128 atoms): from 99 s (1 face) to 6.4 min (9 faces) on 16 vCPUs (AMD EPYC), summing to 11 min.", "r²SCAN+rVV10 single point, 10 runs: from 6 s (8 atoms, 4×4×4 k-mesh) to 2.1 min (24 atoms, 12 k-points, cell with vacuum) on 4 vCPUs, summing to 7.7 min.", "r²SCAN+rVV10 single point, 10 runs: from 13 s (24 atoms, 16 k-points, cell with vacuum) to 2.6 min (48 atoms, 36 k-points, cell with vacuum) on 16 vCPUs, summing to 9.4 min.", "r²SCAN+rVV10 relaxation in a fixed cell (24 atoms, 6 k-points, cell with vacuum, 4 steps): 80 s on 4 vCPUs (Intel Xeon 6975P-C).", "r²SCAN+rVV10 relaxation in a fixed cell, 7 runs (cell with vacuum): from 7 s (16 atoms, 9 k-points, 4 steps) to 3.7 min (96 atoms, 4 k-points, 6 steps) on 16 vCPUs (AMD EPYC), summing to 8.4 min.", "r²SCAN+rVV10 single point with band energies, 4 runs (cell with vacuum): from 20 s (24 atoms, 16 k-points, bands at 11 k-points) to 4.9 min (96 atoms, 4 k-points, bands at 12 k-points) on 16 vCPUs (AMD EPYC), summing to 8.8 min.", "r²SCAN+rVV10 single point with band energies (8 atoms, 32 k-points, bands at 1 k-point): 5 s on 4 vCPUs (AMD EPYC 9R45).", "HSE06 single point (8 atoms, 32 k-points): 9 s on 16 vCPUs (Intel Xeon).", "HSE06 single point, 3 runs (cell with vacuum): from 2.1 min (16 atoms, 4 k-points) to 8.2 min (24 atoms, 4 k-points) on 16 vCPUs (AMD EPYC), summing to 15 min.", "HSE06 single point (64 atoms, 1 k-point, cell with vacuum): 7.6 min on 32 vCPUs (AMD EPYC).", "Together these used 19 vCPU-hours.", "These runs were for 4 cuts of its faces together."]}}